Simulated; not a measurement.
{"formula": "NdAsS", "space_group": "Pnma", "property": "electric field gradients and quadrupole couplings", "method": {"name": "r²SCAN", "program": "our DFT code", "known_error": "These runs use's own PAW data, which differ from the ground state's."}, "notes": ["The gradients are for atoms at rest. Vzz is the tensor's principal value of largest size. A coupling is the size of eQVzz/h, for the isotope's tabulated quadrupole moment Q (Stone, IAEA, INDC(NDS)-0833, 2021).", "In our tests on five metals of lanthanides with 4f in the core, each relaxed in both codes, our DFT code's and VASP's gradients at atoms other than the lanthanide and Pt differed by up to a quarter, and small ones and their asymmetries by more.", "Any hyperfine field from the 4f moments of Nd is left out.", "The remaining notes are on the crystal's structure and ground state.", "Nd is calculated as trivalent, with its 4f electrons held in the core, so their moment and levels are left out. Its PAW file is pslibrary's, regenerated with an added f projector that was set by agreement with VASP."], "caution": "Some of these results are doubtful; see the notes after them.", "structure": {"cell": {"a": 17.553, "b": 3.91, "c": 3.979}, "sites": [["Nd", "4c", 0.1454, 0.25, 0.2312], ["As", "4c", 0.0018, 0.25, 0.7067], ["S", "4c", 0.3132, 0.25, 0.2339]], "relaxed_in": "r²SCAN", "starting_structure": "a calculated one from the Materials Project"}, "values": {"sites": {"Nd": {"Vzz_1e21_V_per_m2": null}, "As": {"Vzz_1e21_V_per_m2": -31.1, "asymmetry": 0.24, "Vzz_axis": "along a", "isotope": "75As", "quadrupole_coupling_size_MHz": 234, "highest_NQR_line_MHz": 118}, "S": {"Vzz_1e21_V_per_m2": -2.39, "asymmetry": 0.26, "isotope": "33S", "quadrupole_coupling_size_MHz": 4.01, "highest_NQR_line_MHz": 2.03}}}, "ground_state": {"method": "r²SCAN", "program": "our DFT code", "energy_above_hull_meV_per_atom": 0, "magnetic_order_without_4f_moments": "none"}, "notes_on_the_results": {"notes": ["In 10²¹ V/m², Vzz comes out as +3.72 (asymmetry 0.57) at Nd. That isn't given as a value, since the 4f electrons are frozen as a round shell, which leaves out their own gradient.", "By Löwdin's projections in our DFT code, As's p orbital along the axis of Vzz holds 1.46 electrons, and the two across it 1.00 each on average. These counts move charge from anions to cations, so they compare only between sites with like neighbours, and to about 0.03 electron. In our tests such counts followed large changes of a gradient, but not always those of about 10%.", "At S, a coarser mesh of k-points may change the gradient by up to a quarter, or by 0.04 × 10²¹ V/m² where it is small.", "The remaining notes are on the crystal's structure and ground state.", "The ground state's bands, in r²SCAN, touch or overlap only slightly, and that functional can close a real gap."]}, "run_times": {"this_property": ["Our DFT code, r²SCAN single point with electric field gradients (12 atoms, 702 k-points): 47 s on 4 vCPUs (Intel Xeon).", "Our DFT code, r²SCAN single point with electric field gradients on a coarser k-mesh as a check (12 atoms, 324 k-points): 60 s on 4 vCPUs (Intel Xeon).", "Our DFT code, r²SCAN single point (12 atoms, 160 k-points): 25 s on 4 vCPUs (AMD EPYC).", "Together these used 8.8 vCPU-minutes."]}}